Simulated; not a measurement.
{"material": "amorphous SiO₂/largely crystalline HfO₂ with an oxide layer of 75% Pb and 25% Sc", "family": "dipole layers between amorphous silica and largely crystalline hafnia", "design": {"dopant": "Sc", "codopant": "Pb", "share": 75}, "added_cations_1e14_per_cm2": {"Pb": 5.44, "Sc": 1.81}, "method": "Learned potentials made this structure. NEP89 quenched the two films, and PET-MAD relaxed them, and then, with every mass set to 25 u, melted the middle of the stack at 5000 K, held it at 3200 K for 4.5 ps, cooled it to 1400 K in 9 ps and then to 100 K, and relaxed it. r²SCAN at 500 eV (PAW, Γ point, dipole correction) then relaxed it for up to 12 steps, towards 0.12 eV/Å. Atoms tagged 0 stayed where the potentials put them, and those tagged 2 moved as one body. The undoped stacks' and crystalline oxides' values were calculated beforehand in the DFT code, with the same PAW files. A threshold shift is the vacuum step of a blank, which is the same stack with a layer of HfO₂, less this stack's.", "check_against_measurements": "This method missed its check: for six elements, differences between mean shifts were 0.32 V off, where 0.25 was allowed and predicting no change gives 0.44. That supports a large change's direction, and not its size. The other quantities are unchecked. No measured shift was compared for Pb. Measured with Sc alone, in other stacks: −0.05 V for a whole film of its oxide, with fixed charge taken out (Adachi et al., ECS Transactions 11(4), 157, 2007).", "limits": "There is no silicon channel, gate metal or fixed charge, and the layer was put at the interface by hand. The potentials have no explicit long-range electrostatics. PET-MAD's energies favour large dipoles more than r²SCAN's do, so it probably exaggerates differences between layers. The slab's free faces can set its gap. The melt's height is fixed by an assumed volume for each oxide, which the added thickness mostly repeats.", "note": "This is one small glass. Its step scatters from glass to glass by 0.6 to 1.2 V, depending on the layer, so only the mean of many is a prediction. A state's shares are as the DFT code divides it among the atoms, and another division would give other shares.", "zero_of_the_shifts": "The blank only adds HfO₂ to HfO₂, which should shift nothing, yet its vacuum step lies 0.26 ± 0.05 V from that of the stack with no layer, for an unknown cause. So the zero of these shifts is unsure by about that much, and those from the blank were mostly more negative than the measured ones.", "threshold_shift_of_all_cells_V": {"mean": -0.781, "standard_error": 0.069, "cells": 127, "mean_from_the_stack_with_no_layer": -0.507}, "r2SCAN": {"vacuum_step_hafnia_less_silica_eV": -0.551, "slab_gap_eV": 3.375, "highest_filled_state_shares": {"O": 0.91, "Si": 0.0, "Hf": 0.04, "Pb": 0.05, "Sc": 0.0}, "lowest_empty_state_shares": {"O": 0.41, "Si": 0.03, "Hf": 0.02, "Pb": 0.53, "Sc": 0.02}, "threshold_shift_V": -1.306, "largest_force_left_eV_per_angstrom": 0.099, "dopants": {"Pb": {"effective_coordination_number": 3.81, "oxygen_bond_angstrom": 2.406, "share_of_its_oxygens_on_Si": 0.26, "share_of_its_oxygens_on_Hf": 0.74}, "Sc": {"effective_coordination_number": 4.22, "oxygen_bond_angstrom": 2.041, "share_of_its_oxygens_on_Si": 0.22, "share_of_its_oxygens_on_Hf": 0.78}}, "Si_O_Si_bridges": 46, "oxygens_on_one_Si": 4, "O_O_bonds": 0}, "structure_from_the_learned_potentials": {"cell_angstrom": [10.5, 10.5, 30.0], "elements": "O O Si O Si O O O O O Si Si O O O O O O O Si O O Si O O O O O Si O O O O Si O Si O Si O O Si O O O Si O O O Si O Si Si Si Si Si O O O O O O O O O Si Si Si Si O Si O Si Hf O O O Hf Hf O O O O O O Hf Hf O O O O O O O O O O O O O O O Hf Hf O O Hf Hf O O Hf Hf O O O Hf O O Hf Hf Hf O Hf O O O O O Hf O O Hf Hf O Hf O O O O Hf Hf O O Hf Hf Pb Sc O Sc Pb Pb O O O Pb O Pb O O O O Pb", "tags": "00010011011110000011101100110101000001010110010010111111110011111000000011221221212122212111122122222211211112222122112211212112221121111212111211111111111111111", "positions_angstrom": [[3.497, 2.172, 6.521], [4.709, 10.22, 8.848], [0.591, 2.062, 8.882], [7.408, 2.564, 9.618], [2.102, 1.363, 6.531], [1.678, 7.81, 5.423], [0.827, 2.166, 10.493], [4.482, 0.865, 16.561], [9.574, 1.588, 8.539], [8.649, 0.405, 10.725], [6.028, 3.381, 9.417], [0.208, 5.823, 12.029], [5.285, 3.754, 10.798], [1.025, 2.388, 5.865], [9.637, 4.157, 6.614], [4.038, 8.484, 6.075], [7.383, 0.137, 8.49], [5.687, 0.768, 6.681], [6.452, 8.443, 18.931], [5.907, 4.031, 12.264], [0.036, 6.052, 10.429], [10.448, 8.305, 9.156], [4.75, 10.11, 10.462], [5.038, 5.166, 13.128], [1.365, 6.654, 7.803], [8.922, 6.267, 8.234], [8.193, 7.097, 10.501], [2.41, 7.868, 10.054], [2.509, 8.99, 6.181], [10.067, 10.109, 12.974], [2.26, 10.498, 5.656], [3.452, 10.107, 11.456], [4.19, 7.248, 8.451], [8.236, 1.189, 9.358], [9.948, 6.637, 5.888], [6.011, 10.142, 7.822], [7.526, 5.428, 6.194], [3.989, 7.484, 10.01], [5.747, 3.474, 6.595], [4.201, 7.969, 13.166], [4.978, 2.168, 7.135], [9.248, 6.293, 12.714], [0.523, 4.248, 12.211], [4.911, 2.234, 8.778], [9.001, 5.64, 6.742], [6.589, 7.127, 12.542], [5.216, 6.1, 6.555], [1.629, 1.094, 8.079], [0.484, 2.621, 12.026], [0.963, 3.523, 8.242], [4.991, 6.72, 12.482], [9.52, 6.975, 9.542], [6.014, 0.967, 12.742], [3.669, 9.571, 13.009], [7.844, 6.309, 11.882], [4.294, 6.302, 11.065], [5.134, 8.524, 10.558], [1.507, 2.117, 13.17], [6.573, 4.87, 8.648], [2.074, 9.091, 7.733], [7.51, 0.488, 13.102], [5.778, 0.661, 11.142], [9.484, 2.133, 12.408], [4.917, 0.043, 13.536], [8.963, 0.583, 12.325], [6.244, 4.941, 7.041], [4.938, 7.596, 7.083], [1.471, 7.997, 8.729], [6.199, 8.6, 7.355], [1.042, 6.544, 6.204], [1.518, 5.007, 5.92], [0.704, 3.779, 6.64], [8.751, 0.993, 17.087], [1.765, 8.004, 19.734], [6.377, 6.56, 22.762], [9.877, 4.036, 22.572], [6.36, 9.808, 20.391], [8.127, 5.444, 23.054], [8.123, 9.323, 24.508], [8.165, 0.074, 20.936], [6.377, 4.035, 22.57], [1.206, 5.463, 20.926], [2.877, 6.559, 22.764], [3.592, 9.552, 18.255], [4.626, 5.445, 23.054], [1.125, 0.197, 23.04], [8.13, 6.884, 24.574], [4.62, 0.135, 20.975], [9.876, 1.316, 22.754], [6.277, 0.576, 18.83], [8.421, 2.823, 20.258], [4.624, 5.274, 20.958], [2.363, 3.948, 18.771], [4.624, 9.324, 24.512], [4.627, 6.884, 24.577], [0.911, 10.42, 20.839], [6.374, 9.287, 22.558], [4.625, 4.07, 24.523], [9.877, 6.562, 22.752], [4.624, 1.628, 24.569], [9.877, 9.29, 22.556], [6.377, 8.034, 24.145], [9.848, 1.247, 20.042], [9.452, 10.343, 18.632], [2.877, 9.285, 22.558], [5.589, 9.877, 17.396], [2.83, 2.962, 20.336], [7.487, 6.249, 16.655], [1.533, 10.102, 16.283], [1.126, 5.444, 23.053], [9.877, 8.032, 24.139], [1.127, 4.071, 24.525], [1.126, 1.628, 24.571], [10.224, 2.188, 18.161], [2.877, 8.033, 24.145], [2.876, 1.311, 22.753], [3.978, 6.378, 18.374], [2.646, 0.746, 17.33], [9.877, 2.778, 24.152], [6.376, 2.777, 24.15], [2.657, 1.209, 19.336], [8.389, 4.562, 17.258], [8.125, 4.07, 24.526], [7.542, 2.7, 17.097], [2.875, 4.035, 22.569], [1.88, 2.321, 16.13], [6.677, 4.845, 18.704], [4.625, 0.195, 23.038], [1.122, 6.883, 24.574], [6.376, 1.312, 22.756], [3.174, 6.505, 20.226], [2.908, 9.661, 20.255], [8.126, 1.628, 24.573], [6.606, 3.912, 20.483], [9.833, 4.168, 16.029], [9.719, 0.992, 15.458], [0.726, 2.718, 20.644], [1.125, 9.323, 24.511], [0.919, 3.821, 17.225], [8.126, 0.198, 23.039], [4.222, 8.102, 20.594], [4.931, 2.868, 19.97], [9.991, 4.38, 20.471], [2.876, 2.777, 24.148], [7.31, 8.063, 15.25], [0.971, 0.83, 14.708], [1.945, 5.221, 16.167], [5.967, 6.717, 18.062], [0.475, 8.283, 14.099], [5.287, 2.904, 17.604], [9.935, 4.94, 18.525], [8.185, 5.298, 20.971], [2.298, 9.688, 13.805], [2.423, 4.228, 14.244], [7.341, 4.75, 11.923], [10.066, 8.456, 20.256], [5.341, 7.995, 16.456], [5.894, 2.593, 13.037], [7.36, 10.034, 16.436], [1.327, 6.636, 12.827], [2.852, 7.501, 16.83]]}, "structure_after_r2SCAN": {"cell_angstrom": [10.5, 10.5, 30.0], "elements": "O O Si O Si O O O O O Si Si O O O O O O O Si O O Si O O O O O Si O O O O Si O Si O Si O O Si O O O Si O O O Si O Si Si Si Si Si O O O O O O O O O Si Si Si Si O Si O Si Hf O O O Hf Hf O O O O O O Hf Hf O O O O O O O O O O O O O O O Hf Hf O O Hf Hf O O Hf Hf O O O Hf O O Hf Hf Hf O Hf O O O O O Hf O O Hf Hf O Hf O O O O Hf Hf O O Hf Hf Pb Sc O Sc Pb Pb O O O Pb O Pb O O O O Pb", "tags": "00010011011110000011101100110101000001010110010010111111110011111000000011221221212122212111122122222211211112222122112211212112221121111212111211111111111111111", "positions_angstrom": [[3.497, 2.172, 6.521], [4.709, 10.22, 8.848], [0.591, 2.062, 8.882], [7.406, 2.565, 9.616], [2.102, 1.363, 6.531], [1.678, 7.81, 5.423], [0.854, 2.176, 10.471], [4.658, 1.414, 16.333], [9.574, 1.588, 8.539], [8.656, 0.415, 10.719], [6.026, 3.384, 9.415], [0.193, 5.837, 12.013], [5.287, 3.787, 10.786], [1.025, 2.388, 5.865], [9.637, 4.157, 6.614], [4.038, 8.484, 6.075], [7.383, 0.137, 8.49], [5.687, 0.768, 6.681], [6.581, 9.132, 18.818], [5.925, 4.082, 12.244], [0.021, 6.059, 10.412], [10.448, 8.305, 9.156], [4.761, 10.124, 10.466], [5.088, 5.218, 13.134], [1.365, 6.654, 7.803], [8.922, 6.267, 8.234], [8.191, 7.154, 10.49], [2.416, 7.877, 10.049], [2.509, 8.99, 6.181], [10.022, 10.04, 12.967], [2.26, 10.498, 5.656], [3.466, 10.113, 11.459], [4.19, 7.248, 8.451], [8.236, 1.189, 9.358], [9.948, 6.637, 5.888], [6.011, 10.142, 7.822], [7.526, 5.428, 6.194], [3.998, 7.501, 10.013], [5.747, 3.474, 6.595], [4.223, 8.012, 13.174], [4.978, 2.168, 7.135], [9.257, 6.345, 12.701], [0.478, 4.266, 12.182], [4.911, 2.234, 8.778], [9.001, 5.64, 6.742], [6.615, 7.194, 12.541], [5.216, 6.1, 6.555], [1.629, 1.094, 8.079], [0.547, 2.646, 12.007], [0.963, 3.523, 8.242], [5.026, 6.773, 12.49], [9.512, 6.989, 9.538], [6.038, 1.018, 12.716], [3.697, 9.612, 13.02], [7.855, 6.367, 11.876], [4.314, 6.337, 11.082], [5.154, 8.541, 10.547], [1.654, 2.172, 13.06], [6.573, 4.87, 8.648], [2.074, 9.091, 7.733], [7.53, 0.534, 13.081], [5.785, 0.69, 11.124], [9.574, 2.101, 12.414], [4.952, 0.087, 13.521], [8.996, 0.58, 12.316], [6.244, 4.941, 7.041], [4.938, 7.596, 7.083], [1.471, 7.997, 8.729], [6.199, 8.6, 7.355], [1.042, 6.544, 6.204], [1.518, 5.007, 5.92], [0.704, 3.779, 6.64], [8.91, 1.57, 16.97], [1.935, 8.737, 19.538], [6.535, 7.328, 22.635], [10.035, 4.805, 22.445], [6.509, 10.539, 20.259], [8.285, 6.212, 22.927], [8.281, 10.092, 24.381], [8.297, 0.836, 20.804], [6.535, 4.803, 22.443], [1.345, 6.228, 20.796], [3.035, 7.327, 22.636], [3.814, 10.233, 18.166], [4.784, 6.213, 22.927], [1.283, 0.965, 22.913], [8.288, 7.653, 24.447], [4.786, 0.871, 20.837], [10.034, 2.084, 22.627], [6.424, 1.288, 18.637], [8.576, 3.572, 20.141], [4.822, 6.047, 20.829], [2.513, 4.666, 18.685], [4.782, 10.092, 24.385], [4.785, 7.652, 24.45], [1.075, 11.16, 20.706], [6.532, 10.056, 22.431], [4.783, 4.839, 24.396], [10.035, 7.33, 22.625], [4.782, 2.397, 24.442], [10.035, 10.058, 22.429], [6.535, 8.802, 24.018], [9.994, 1.974, 19.928], [9.599, 10.987, 18.556], [3.035, 10.053, 22.431], [5.754, 10.471, 17.244], [2.975, 3.666, 20.24], [7.691, 6.906, 16.539], [1.776, 10.63, 16.32], [1.283, 6.213, 22.926], [10.035, 8.8, 24.012], [1.285, 4.839, 24.398], [1.284, 2.396, 24.444], [10.353, 2.824, 18.033], [3.035, 8.802, 24.018], [3.034, 2.079, 22.626], [4.164, 7.074, 18.291], [2.879, 1.411, 17.212], [10.034, 3.546, 24.025], [6.534, 3.545, 24.023], [2.857, 1.927, 19.198], [8.56, 5.192, 17.116], [8.283, 4.838, 24.399], [7.753, 3.307, 16.928], [3.033, 4.803, 22.442], [2.003, 2.888, 16.03], [6.828, 5.466, 18.536], [4.783, 0.963, 22.911], [1.28, 7.651, 24.447], [6.534, 2.08, 22.629], [3.325, 7.218, 20.12], [3.068, 10.373, 20.147], [8.284, 2.396, 24.446], [6.757, 4.665, 20.387], [10.009, 4.794, 15.891], [9.888, 1.404, 15.351], [0.871, 3.446, 20.524], [1.283, 10.091, 24.384], [1.077, 4.453, 17.137], [8.284, 0.966, 22.912], [4.35, 8.824, 20.512], [5.093, 3.586, 19.971], [10.143, 5.129, 20.363], [3.034, 3.545, 24.021], [7.437, 8.669, 15.074], [1.116, 1.045, 14.662], [2.12, 5.769, 16.015], [6.141, 7.362, 17.948], [0.534, 8.287, 14.1], [5.552, 3.389, 17.624], [10.108, 5.572, 18.382], [8.341, 6.064, 20.833], [2.338, 9.739, 13.836], [2.497, 4.545, 14.231], [7.348, 4.809, 11.884], [10.228, 9.177, 20.104], [5.481, 8.607, 16.33], [5.937, 2.639, 12.998], [7.536, 10.615, 16.311], [1.33, 6.656, 12.784], [2.992, 8.224, 16.789]]}, "run_times": ["melt and quench of 2 cells with the learned potential PET-MAD, 64 runs (161 atoms): 2,574 to 8,389 s each on 4 vCPUs (AMD EPYC, Intel Xeon).", "r²SCAN relaxation, 128 runs (161 atoms): 114 to 1,259 s each on 16 vCPUs (AMD EPYC, Intel Xeon).", "HSE06 single point, 4 runs (161 atoms): 429 to 962 s each on 16 vCPUs (AMD EPYC, Intel Xeon)."]}